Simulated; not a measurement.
{"formula": "ScFeSi2", "space_group": "Pbam", "property": "altermagnetism and spin splitting", "method": {"name": "r²SCAN", "program": "dft", "known_error": "Its classing of a given order agreed with a second analysis for all 137 antiferromagnets in our tests, so it is as sure as the calculated order and structure."}, "notes": ["The remaining notes are on the crystal's structure and ground state.", "A real form can lie above another if it is made at high pressure or temperature. DFT can also misrank two forms, as r²SCAN puts rutile above anatase, and hcp Co above bcc.", "r²SCAN puts the magnetic metals Cr, Fe and Co too low in energy beside many of their compounds, so one that has been made can seem unstable, most of all where that element is among its competing phases.", "r²SCAN can give a metal moments that are too large, or that the real one lacks, and can choose the wrong order."], "caution": "The crystal's structure or ground state is in some doubt; see the notes after the results.", "structure": {"cell": {"a": 8.977, "b": 9.674, "c": 7.85}, "sites": [["Sc", "4g", 0.1681, 0.1787, 0], ["Sc", "8i", 0.1719, 0.4544, 0.2439], ["Fe", "4e", 0, 0, 0.2454], ["Fe", "8i", 0.0832, 0.7503, 0.2504], ["Si", "4g", 0.0392, 0.6229, 0], ["Si", "4g", 0.1257, 0.8949, 0], ["Si", "4h", 0.0395, 0.629, 0.5], ["Si", "4h", 0.1128, 0.9021, 0.5], ["Si", "8i", 0.1642, 0.1814, 0.3506]], "relaxed_in": "r²SCAN", "starting_structure": "a calculated one from the Materials Project"}, "values": {"is_altermagnet": false, "largest_spin_moment_within_a_sphere_μB": 1.88, "best_other_order_less_best_altermagnet_meV_per_magnetic_atom": -18}, "ground_state": {"method": "r²SCAN", "program": "dft", "energy_above_hull_meV_per_atom": 39, "magnetic_order": "antiferromagnetic"}, "notes_on_the_results": {"notes": ["In the calculated order, spins are parallel out to 2.53 Å, and opposed in all of the Fe1–Fe1 pairs at 3.85 Å and in all of the Fe2–Fe2 pairs at 3.93 Å. An element's sites are numbered as they come in the structure. The real crystal's pattern can be another.", "It isn't an altermagnet, since an inversion takes one spin's atoms to the other's, which makes the two spins' bands the same at every k-point. Of the orders that were searched, the best altermagnet lies 18 meV per Fe higher. That compares the best order of each sort on the structure and k-points of the search's rougher runs, and so leaves out what each gains by relaxing.", "The remaining notes are on the crystal's structure and ground state.", "Another structure of this formula, one from the Materials Project in space group Cmce, lies 7 meV per atom below the crystal."]}}